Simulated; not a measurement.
{"formula": "La3CoIn3Sn2", "space_group": "P-62m", "property": "plasma frequency and Fermi velocity", "method": {"name": "r²SCAN", "program": "The DFT code and BoltzTraP2 26.3.1", "known_error": "In our tests on 28 metals, its plasma frequencies missed the measured ones by 13% in the median and were mostly too high, most of all in the magnets Fe and FeSn, at 1.7 and 2.6 times the measured."}, "notes": ["BoltzTraP2 interpolated the bands from 60 irreducible k-points. The sums over the Fermi surface are at 300 K, without spin–orbit coupling. The plasma frequency is Drude's, unscreened. All electrons are taken to have one mean free path λ, which isn't calculated. Correlations that make electrons heavier are left out.", "These are the figures of the magnetic order that is given, and can change much with that order.", "The remaining notes are on the crystal's structure and ground state.", "r²SCAN puts the magnetic metals Cr, Fe and Co too low in energy beside many of their compounds, so one that has been made can seem unstable, most of all where that element is among its competing phases.", "r²SCAN can give a metal moments that are too large, or that the real one lacks, and can choose the wrong order."], "values": {"plasma_frequency_eV": 1.96, "rms_fermi_velocity_1e5_m_per_s": 3.53, "resistivity_times_mean_free_path_1e-16_ohm_m2": 48.2, "lowest_plasma_frequency_eV": 1.94, "highest_plasma_frequency_eV": 1.99, "resistivity_times_mean_free_path_along_best_axis_1e-16_ohm_m2": 47.4, "resistivity_times_mean_free_path_along_worst_axis_1e-16_ohm_m2": 48.7}, "structure": {"cell": {"a": 7.798, "c": 4.567}, "sites": [["La", "3f", 0.3851, 0, 0], ["Co", "1a", 0, 0, 0], ["In", "3g", 0.7711, 0, 0.5], ["Sn", "2d", "1/3", "2/3", 0.5]], "relaxed_in": "r²SCAN", "starting_structure": "a guess, made by putting other elements into a known structure and scaling its cell"}, "ground_state": {"method": "r²SCAN", "program": "dft", "energy_above_hull_meV_per_atom": 51, "magnetic_order": "antiferromagnetic"}, "notes_on_the_results": {"notes": ["The plasma frequency is 1.94 eV in the ab plane and 1.99 along c, with a root mean square of 1.96. On their own k-mesh, these sums have 0.31 states per eV and atom at the Fermi level.", "The resistivity times λ is 48.7 × 10⁻¹⁶ Ω m² in the ab plane and 47.4 along c, with a harmonic mean of 48.2."]}, "run_times": {"this_property": ["r²SCAN single point with band energies, 3 runs (18 atoms, 294 k-points, spin-polarised): from 53 s (bands at 21 k-points) to 3.7 min (bands at 320 k-points) on 16 vCPUs (AMD EPYC), summing to 5.8 min.", "BoltzTraP2, band interpolation and Boltzmann transport, 2 runs (18 atoms): 2 s (20 bands, 21 irreducible k-points) and 2 s (22 bands, 60 irreducible k-points) on 4 vCPUs (AMD EPYC).", "Together these used 93 vCPU-minutes."]}}